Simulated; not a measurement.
{"material": "HfO2 with Ce on 6.25% of the cation sites, as a (001) film at -1% biaxial strain", "series": ["Fluorite oxides with 2 Ce on cation sites, in a cell of 32 formula units, as a (001) film at -1% strain: the host changes", "HfO2 with 2 X on cation sites, in a cell of 32 formula units, as a (001) film at -1% strain: the element X changes", "HfO2 with 2 Ce on cation sites, in a cell of 32 formula units, as a (001) film: the strain changes"], "method": "Plane-wave PAW DFT in our DFT code, with static nuclei, in a neutral periodic cell of 32 formula units, Hf30Ce2O64. Structures were searched with the learned potential PET-MAD, which also proposed the steps, and relaxed on r²SCAN+rVV10's forces at the k-point (¼, ¼, ¼). Values in r²SCAN, PBEsol and LDA are each relaxed again in that functional, on its own lattice, and HSE06's are single points on the r²SCAN+rVV10 structures. Energies, gaps and charges are taken on four k-points that include Γ, after a search for lower electronic states, which also tries spin in the main method, and in the others if the gap is narrow. A gap is between the last filled and the first empty level there, a defect's included. The smooth cutoff is centred at 570 eV, or 510 eV in HSE06. The film is a bulk cell with no surfaces, whose plane is held at this strain from the same composition's stress-free polar phase (positive is tensile). It can stretch and shear out of that plane. The polar phase's long axis is a, its polar and spacer layers alternate along b, and its polar axis is c. Space groups are those of the pure oxides. Each phase was tested for a plateau by relaxing its atoms further, towards 0.001 eV/Å, and then its cell if they moved, and any fall of over 0.5 meV per formula unit was kept. The cations are in one fixed quasi-random arrangement. Coordinations are Hoppe's effective ones, with their weighted bond lengths. The search for the tetragonal phase leans against forms in which Hf and Zr lose their eighth bond, and of two searches for a sevenfold phase, one that keeps it whole is preferred to one that half collapses. Each rival phase is clamped to the same plane, in the lowest of the orientations that fit it best. The polar phase has the film's named orientation, and is listed again in its own lowest one, which is the fair match for its rivals. Lattices are in the first one's axes. The orientations that are tried follow the pure phase's shape and symmetry, so with dopants or vacancies an untried one can lie lower. The other methods keep the main one's orientations, which needn't be their lowest, as the functionals differ in how far they favour a denser one. A phase that wasn't found may last in an orientation that fits less well. Two cells' levels are lined up by the mean electrostatic potential at their O atoms. There is no vibrational, surface or interface energy.", "known_errors": ["The checks against measurements give mean differences, for r²SCAN+rVV10 unless another method is named. Our marks were set beforehand. A value's is in brackets, and changes between compositions or stresses have to be within 50% of their size, with 80% going the right way.", "The polar phase's lattice constants, against measured ones of HfO2 with Ce, Y or Zr and of ZrO2: 0.6% off on 16 values (mark 1%). This met our marks.", "The HSE06 gap, against a film of Hf0.5Zr0.5O2: 6% too high on 1 value (mark 10%). This met our marks.", "The tetragonal phase's energy over the monoclinic's at 0 K, against the heats of that change in hot HfO2 and ZrO2: 28% too high on 2 values (mark 30%); the change is 98% off. This missed our marks.", "Whether the dopants with which one lab found a high remanent polarisation (Y, La, Sr, Ba, Nd, Sm and Er) favour polar over monoclinic HfO2, at 6.25%, more than those with a low one (Al, Ga, In, Mg, Co and Ni): 42 of 42 pairs go the right way. This met our marks. The order within either group wasn't tested.", "Which way HfO2's phases move with more Y, Sr, Ba, Mg or Ce, against experiment: 5 of 6 go the right way. This met our marks. The wrong one is Mg's.", "Other dopants weren't checked, nor the effects of vacancies or strain.", "VASP's r²SCAN+rVV10 differs by 6% on 23 energies (of 36 meV per formula unit on average).", "In undoped crystals, on 33 energies (of 47 meV per formula unit on average), the differences from the RPA are 6% for r²SCAN+rVV10, 33% for r²SCAN, 13% for PBEsol, 35% for LDA and 50% for HSE06.", "A doped cell's stress-free phases are searched twice, the second time harder. So a lower form may remain.", "Another quasi-random arrangement of the dopants changed 84 energies between phases by 24% on average, and 28 meV per formula unit at most."], "energy_over_the_polar_phase_meV_per_formula_unit": {"monoclinic (P2₁/c)": {"r²SCAN+rVV10": -19.2, "r²SCAN": -35.0, "PBEsol": -35.5, "LDA": -23.2, "HSE06": -41.8, "methods_agree_on_the_sign": "yes"}, "antipolar orthorhombic (Pbca)": {"r²SCAN+rVV10": -20.4, "r²SCAN": -17.0, "PBEsol": -17.1, "LDA": -18.5, "HSE06": -16.8, "methods_agree_on_the_sign": "yes"}, "tetragonal (P4₂/nmc)": {"r²SCAN+rVV10": 67.4, "r²SCAN": 70.3, "PBEsol": 59.8, "LDA": 50.6, "HSE06": 62.2, "methods_agree_on_the_sign": "yes"}, "non-polar orthorhombic (Pbcn)": {"r²SCAN+rVV10": 58.0, "r²SCAN": 16.3, "PBEsol": 55.8, "HSE06": -13.3, "methods_agree_on_the_sign": "no among these, but there is no value in LDA"}, "best-oriented polar": {"r²SCAN+rVV10": 0.0, "r²SCAN": 0.0, "PBEsol": 0.0, "LDA": 0.0, "HSE06": 0.0, "methods_agree_on_the_sign": "too close to tell"}}, "lowest_of_these": {"r²SCAN+rVV10": "antipolar or monoclinic (within 2 meV)", "r²SCAN": "monoclinic", "PBEsol": "monoclinic", "LDA": "monoclinic", "HSE06": "monoclinic"}, "changes": {"from": "HfO2 with Ce on 6.25% of the cation sites, as a (001) film at 0% biaxial strain", "the monoclinic (P2₁/c) phase's energy over that of the polar phase in the film's named orientation, in meV per formula unit": {"r²SCAN+rVV10": 3.1, "r²SCAN": 2.1, "PBEsol": 3.4, "LDA": 4.4, "HSE06": 2.1, "methods_agree_on_the_sign": "yes"}, "the antipolar orthorhombic (Pbca) phase's energy over that of the polar phase in the film's named orientation, in meV per formula unit": {"r²SCAN+rVV10": -7.0, "r²SCAN": -7.8, "PBEsol": -6.4, "LDA": -5.7, "HSE06": -10.3, "methods_agree_on_the_sign": "yes"}, "the tetragonal (P4₂/nmc) phase's energy over that of the polar phase in the film's named orientation, in meV per formula unit": {"r²SCAN+rVV10": -4.4, "PBEsol": -5.6, "LDA": -9.3, "HSE06": -5.8, "methods_agree_on_the_sign": "no", "note": "The other case's record lists a doubt on this."}, "the non-polar orthorhombic (Pbcn) phase's energy over that of the polar phase in the film's named orientation, in meV per formula unit": {"r²SCAN+rVV10": -23.1, "r²SCAN": -23.6, "PBEsol": -21.4, "HSE06": -23.5, "methods_agree_on_the_sign": "yes among these, but there is no value in LDA", "note": "The other case's record lists a doubt on this."}, "the best-oriented polar phase's energy over that of the polar phase in the film's named orientation, in meV per formula unit": {"r²SCAN+rVV10": 0.0, "r²SCAN": 0.0, "PBEsol": 0.0, "LDA": 0.0, "HSE06": 0.0, "methods_agree_on_the_sign": "too close to tell"}, "the polar phase's gap, in eV": {"r²SCAN+rVV10": 0.06, "r²SCAN": 0.05, "PBEsol": 0.05, "LDA": 0.04, "HSE06": 0.08, "methods_agree_on_the_sign": "yes"}, "the polar phase's last filled and first empty levels, in eV": {"HSE06": [0.01, 0.09]}}, "phases": {"polar orthorhombic (Pca2₁)": {"search": "PET-MAD relaxed 17 starts, of which 17 kept this phase, and r²SCAN+rVV10 refined 1.", "r²SCAN+rVV10": {"a_b_c_A": [5.199, 4.996, 5.107], "angles_deg": [89.7, 90.0, 90.0], "volume_per_cation_site_A3": 33.16, "by_element": {"Ce": {"coordination": 6.7, "bond_A": 2.252, "bader_charge_e": 2.41}, "Hf": {"coordination": 6.8, "bond_A": 2.126, "bader_charge_e": 2.73}, "O": {"coordination": 3.4, "bond_A": 2.13, "bader_charge_e": -1.35}}, "mean_anion_shifts_from_fluorite_A": {"tetragonal_along_a": 0.341, "polar_along_c": 0.286, "antipolar_along_c": 0.287}, "mean_stress_in_the_plane_GPa": -4.9, "rms_shift_from_the_pure_phase_A": 0.07}, "r²SCAN": {"a_b_c_A": [5.216, 5.007, 5.121], "angles_deg": [89.7, 90.0, 90.0]}, "PBEsol": {"a_b_c_A": [5.195, 4.995, 5.106], "angles_deg": [89.7, 90.0, 90.0]}, "LDA": {"a_b_c_A": [5.148, 4.956, 5.063], "angles_deg": [89.6, 90.0, 90.0]}, "gap_eV": {"r²SCAN+rVV10": 2.44, "r²SCAN": 2.39, "PBEsol": 2.14, "HSE06": 4.09}}, "monoclinic (P2₁/c)": {"search": "PET-MAD relaxed 20 starts, of which 20 kept this phase, and r²SCAN+rVV10 refined 3.", "r²SCAN+rVV10": {"a_b_c_A": [5.199, 4.996, 5.313], "angles_deg": [81.8, 90.0, 90.0], "volume_per_cation_site_A3": 34.15, "by_element": {"Ce": {"coordination": 6.6, "bond_A": 2.236, "bader_charge_e": 2.41}, "Hf": {"coordination": 6.7, "bond_A": 2.119, "bader_charge_e": 2.72}, "O": {"coordination": 3.4, "bond_A": 2.125, "bader_charge_e": -1.35}}, "mean_stress_in_the_plane_GPa": -5.3}, "r²SCAN": {"a_b_c_A": [5.216, 5.007, 5.346], "angles_deg": [81.7, 90.0, 90.0]}, "PBEsol": {"a_b_c_A": [5.195, 4.995, 5.329], "angles_deg": [81.5, 90.0, 90.0]}, "LDA": {"a_b_c_A": [5.148, 4.956, 5.277], "angles_deg": [81.5, 90.0, 90.0]}, "gap_eV": {"r²SCAN+rVV10": 2.6, "r²SCAN": 2.55, "PBEsol": 2.3, "LDA": 2.37, "HSE06": 4.24}, "last_filled_and_first_empty_levels'_shifts_from_the_polar_phase_eV": {"HSE06": [-0.07, 0.09]}}, "antipolar orthorhombic (Pbca)": {"search": "PET-MAD relaxed 19 starts, of which 19 kept this phase, and r²SCAN+rVV10 refined 3.", "r²SCAN+rVV10": {"a_b_c_A": [5.199, 4.996, 5.099], "angles_deg": [90.0, 90.2, 90.0], "volume_per_cation_site_A3": 33.11, "by_element": {"Ce": {"coordination": 6.8, "bond_A": 2.254, "bader_charge_e": 2.41}, "Hf": {"coordination": 6.8, "bond_A": 2.131, "bader_charge_e": 2.73}, "O": {"coordination": 3.4, "bond_A": 2.134, "bader_charge_e": -1.35}}, "mean_stress_in_the_plane_GPa": -3.3}, "r²SCAN": {"a_b_c_A": [5.216, 5.007, 5.113], "angles_deg": [90.0, 90.2, 90.0]}, "PBEsol": {"a_b_c_A": [5.195, 4.995, 5.098], "angles_deg": [90.0, 90.2, 90.0]}, "LDA": {"a_b_c_A": [5.148, 4.956, 5.056], "angles_deg": [90.0, 90.2, 90.0]}, "gap_eV": {"r²SCAN+rVV10": 2.58, "r²SCAN": 2.53, "PBEsol": 2.29, "LDA": 2.35, "HSE06": 4.22}, "last_filled_and_first_empty_levels'_shifts_from_the_polar_phase_eV": {"HSE06": [-0.13, 0.0]}}, "tetragonal (P4₂/nmc)": {"search": "PET-MAD relaxed 18 starts, of which 18 kept this phase, and r²SCAN+rVV10 refined 1.", "r²SCAN+rVV10": {"a_b_c_A": [5.199, 4.996, 5.093], "volume_per_cation_site_A3": 33.07, "by_element": {"Ce": {"coordination": 7.6, "bond_A": 2.284, "bader_charge_e": 2.42}, "Hf": {"coordination": 6.6, "bond_A": 2.136, "bader_charge_e": 2.74}, "O": {"coordination": 3.3, "bond_A": 2.145, "bader_charge_e": -1.36}}, "mean_stress_in_the_plane_GPa": -3.6, "rms_shift_from_the_pure_phase_A": 0.06, "share_of_Hf_and_Zr_with_eight_bonds_of_those_that_vacancies_allow": 1}, "r²SCAN": {"a_b_c_A": [5.216, 5.007, 5.107]}, "PBEsol": {"a_b_c_A": [5.195, 4.995, 5.089]}, "LDA": {"a_b_c_A": [5.148, 4.956, 5.045]}, "gap_eV": {"r²SCAN+rVV10": 2.76, "r²SCAN": 2.72, "PBEsol": 2.45, "LDA": 2.47, "HSE06": 4.29}, "last_filled_and_first_empty_levels'_shifts_from_the_polar_phase_eV": {"HSE06": [-0.18, 0.02]}}, "non-polar orthorhombic (Pbcn)": {"search": "PET-MAD relaxed 17 starts, of which 17 kept this phase, and r²SCAN+rVV10 refined 1.", "r²SCAN+rVV10": {"a_b_c_A": [5.199, 4.996, 5.663], "volume_per_cation_site_A3": 36.77, "by_element": {"Ce": {"coordination": 5.8, "bond_A": 2.233, "bader_charge_e": 2.44}, "Hf": {"coordination": 5.8, "bond_A": 2.085, "bader_charge_e": 2.74}, "O": {"coordination": 2.9, "bond_A": 2.09, "bader_charge_e": -1.36}}, "mean_stress_in_the_plane_GPa": 1.0}, "r²SCAN": {"a_b_c_A": [5.216, 5.007, 5.696]}, "PBEsol": {"a_b_c_A": [5.195, 4.995, 5.672]}, "gap_eV": {"r²SCAN+rVV10": 2.51, "r²SCAN": 2.48, "PBEsol": 2.25, "HSE06": 4.2}, "last_filled_and_first_empty_levels'_shifts_from_the_polar_phase_eV": {"HSE06": [-0.34, -0.23]}}, "best-oriented polar": {"search": "PET-MAD relaxed 17 starts, of which 17 kept this phase, and r²SCAN+rVV10 refined 1.", "r²SCAN+rVV10": {"a_b_c_A": [5.199, 4.996, 5.107], "angles_deg": [89.7, 90.0, 90.0], "volume_per_cation_site_A3": 33.16, "by_element": {"Ce": {"coordination": 6.7, "bond_A": 2.252, "bader_charge_e": 2.41}, "Hf": {"coordination": 6.8, "bond_A": 2.126, "bader_charge_e": 2.73}, "O": {"coordination": 3.4, "bond_A": 2.13, "bader_charge_e": -1.35}}, "mean_anion_shifts_from_fluorite_A": {"tetragonal_along_a": 0.341, "polar_along_c": 0.286, "antipolar_along_c": 0.287}, "mean_stress_in_the_plane_GPa": -4.9}, "r²SCAN": {"a_b_c_A": [5.216, 5.007, 5.121], "angles_deg": [89.7, 90.0, 90.0]}, "PBEsol": {"a_b_c_A": [5.195, 4.995, 5.106], "angles_deg": [89.7, 90.0, 90.0]}, "LDA": {"a_b_c_A": [5.148, 4.956, 5.063], "angles_deg": [89.6, 90.0, 90.0]}, "gap_eV": {"r²SCAN+rVV10": 2.44, "r²SCAN": 2.39, "PBEsol": 2.14, "HSE06": 4.09}, "last_filled_and_first_empty_levels'_shifts_from_the_polar_phase_eV": {"HSE06": [0.0, 0.0]}}}, "r²SCAN+rVV10_structure_of_the_polar_phase": {"cell_A": [[10.398, 0.0, 0.0], [0.0, 9.991, 0.0], [-0.003, 0.061, 10.214]], "fractional_positions": {"Ce": "0.0105 0.0004 0.0062; 0.2403 0.5025 0.2550", "Hf": "0.0160 0.0103 0.4996; 0.9818 0.2429 0.2522; 0.9824 0.2419 0.7510; 0.0156 0.5107 0.9977; 0.0138 0.5104 0.5040; 0.9827 0.7384 0.2516; 0.9837 0.7386 0.7456; 0.2376 0.0107 0.2541; 0.2329 0.0103 0.7480; 0.2668 0.2376 0.9947; 0.2669 0.2394 0.5026; 0.2334 0.5087 0.7505; 0.2685 0.7393 0.9993; 0.2672 0.7456 0.5034; 0.5174 0.0081 0.9978; 0.5178 0.0111 0.4999; 0.4858 0.2388 0.2466; 0.4840 0.2410 0.7500; 0.5162 0.5086 0.9982; 0.5165 0.5112 0.4999; 0.4857 0.7456 0.2498; 0.4835 0.7417 0.7498; 0.7340 0.0106 0.2497; 0.7332 0.0093 0.7485; 0.7644 0.2449 0.9997; 0.7668 0.2423 0.5000; 0.7324 0.5102 0.2501; 0.7323 0.5089 0.7476; 0.7647 0.7368 0.9970; 0.7657 0.7431 0.4997", "O": "0.1352 0.1482 0.1289; 0.1192 0.1502 0.3763; 0.1302 0.1473 0.6244; 0.1229 0.1508 0.8703; 0.0600 0.4104 0.1780; 0.1786 0.4107 0.4495; 0.0618 0.4153 0.6885; 0.1857 0.4132 0.9354; 0.1250 0.6555 0.1206; 0.1159 0.6504 0.3808; 0.1323 0.6465 0.6255; 0.1187 0.6452 0.8725; 0.0701 0.9128 0.2039; 0.1884 0.9183 0.4407; 0.0647 0.9120 0.6827; 0.1898 0.9075 0.9260; 0.3839 0.0994 0.1233; 0.3711 0.1085 0.3752; 0.3825 0.1054 0.6239; 0.3695 0.1018 0.8727; 0.3202 0.3288 0.1712; 0.4260 0.3490 0.4203; 0.3151 0.3378 0.6826; 0.4345 0.3388 0.9283; 0.3899 0.6123 0.1211; 0.3740 0.6156 0.3813; 0.3817 0.6047 0.6266; 0.3682 0.6036 0.8745; 0.3162 0.8399 0.1817; 0.4343 0.8458 0.4294; 0.3170 0.8399 0.6819; 0.4371 0.8379 0.9305; 0.6312 0.1467 0.1242; 0.6190 0.1482 0.3749; 0.6323 0.1472 0.6248; 0.6162 0.1457 0.8749; 0.5642 0.4125 0.1793; 0.6815 0.4118 0.4314; 0.5646 0.4109 0.6789; 0.6827 0.4120 0.9284; 0.6337 0.6471 0.1254; 0.6187 0.6482 0.3751; 0.6310 0.6471 0.6247; 0.6178 0.6456 0.8741; 0.5699 0.9121 0.1798; 0.6843 0.9124 0.4287; 0.5657 0.9119 0.6797; 0.6867 0.9110 0.9298; 0.8757 0.1137 0.1310; 0.8682 0.1050 0.3766; 0.8821 0.1052 0.6247; 0.8603 0.1120 0.8711; 0.8128 0.3422 0.1821; 0.9323 0.3418 0.4303; 0.8154 0.3410 0.6786; 0.9343 0.3382 0.9331; 0.8797 0.6045 0.1240; 0.8667 0.6061 0.3744; 0.8793 0.6052 0.6239; 0.8669 0.5988 0.8725; 0.8242 0.8476 0.1705; 0.9333 0.8397 0.4329; 0.8151 0.8398 0.6791; 0.9316 0.8263 0.9219"}}, "notes_on_the_results": {"doubts": ["In LDA, the Pbcn phase relaxed to a structure nearer to the monoclinic phase. It ended 0.15 Å rms from the pure monoclinic phase, with 0 atoms over 0.7 Å from its sites, and 25% of the way to the tetragonal phase."]}, "run_times": ["one phase's search with PET-MAD, and its r²SCAN+rVV10 relaxations in our DFT code, 10 runs (96 atoms): 197 to 519 s each on 4 vCPUs (AMD EPYC).", "tighter r²SCAN+rVV10 relaxations of the phases in our DFT code, 7 runs (96 atoms): 58 to 317 s each on 8 vCPUs (AMD EPYC, Intel Xeon).", "one phase's r²SCAN+rVV10 relaxations in our DFT code as a clamped film, with starts and steps from PET-MAD, 6 runs (96 atoms): 221 to 453 s each on 4 vCPUs (AMD EPYC).", "r²SCAN+rVV10 single points in our DFT code, with a search for lower electronic states and Bader charges (96 atoms): 1,842 s on 8 vCPUs (AMD EPYC).", "the phases, bands and saddle relaxed again in r²SCAN, in our DFT code, with steps from PET-MAD (96 atoms): 2,573 s on 8 vCPUs (Intel Xeon).", "tighter r²SCAN relaxations of the phases in our DFT code (96 atoms): 697 s on 8 vCPUs (Intel Xeon).", "r²SCAN single points in our DFT code, with a search for lower electronic states (96 atoms): 1,028 s on 8 vCPUs (Intel Xeon).", "the phases, bands and saddle relaxed again in PBEsol, in our DFT code, with steps from PET-MAD (96 atoms): 1,664 s on 8 vCPUs (Intel Xeon).", "tighter PBEsol relaxations of the phases in our DFT code (96 atoms): 507 s on 8 vCPUs (Intel Xeon).", "PBEsol single points in our DFT code, with a search for lower electronic states (96 atoms): 1,116 s on 8 vCPUs (Intel Xeon).", "the phases, bands and saddle relaxed again in LDA, in our DFT code, with steps from PET-MAD (96 atoms): 1,918 s on 8 vCPUs (Intel Xeon).", "tighter LDA relaxations of the phases in our DFT code (96 atoms): 256 s on 8 vCPUs (Intel Xeon).", "LDA single points in our DFT code, with a search for lower electronic states (96 atoms): 494 s on 8 vCPUs (Intel Xeon).", "HSE06 single points in our DFT code, with a search for lower electronic states (96 atoms): 4,954 s on 16 vCPUs (Intel Xeon)."]}